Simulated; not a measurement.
{"material": "amorphous Si₅₂Sr₄₀Mg₈ oxide", "family": "silicate glasses and oxynitrides", "design": {"base": "Si", "second": "Mg", "second_percent": 8, "third": "Sr", "third_percent": 40, "fourth": null, "fourth_percent": 0, "nitrogen": 0}, "nominal_atomic_percent": {"Mg": 3.17, "O": 60.32, "Si": 20.63, "Sr": 15.87}, "method": "The learned potential PET-MAD-S 1.6 cooled 6 melts of about 101 atoms (starting temperature 3500 to 4100 K) at 77 to 91 K/ps, with its pressure corrected to DFT's, to 45% of their starting temperature, and then to 300 K in a few ps. r²SCAN+rVV10 then relaxed each glass's atoms and volume at 0 K. Springs kept the hot anions from pairing. So fast a quench leaves more disorder than a real glass has, and the composition may really crystallise or unmix. VASP then calculated the cells in r²SCAN+rVV10 at one k-point, without spin. A cell counts as relaxed if no force is over 0.15 eV/Å. A learned potential proposes how the ions follow a strain or a field, and directions in which it slides are pinned. That can leave one cell's modulus a fifth too high. The moduli are Voigt's averages, an upper bound. Neighbours are counted within 1.32 times the cation's usual distance to its three nearest anions, and their means are over the cations. The mean bond length averages each kind of bond's median. The formation energy is from the elements' crystals and molecules, whose runs had their own cutoff and k-meshes, with no correction. The electrons' responses are plain r²SCAN's. The spectrum is of independent electrons on a finer mesh, with the empty bands raised by HSE06's shift. Tauc's line is fitted where α is 30,000 to 200,000 per cm, and no gap is given where it ends well below the cells' lowest transitions. The index is at 633 nm, from ε∞ in a finite field, with that spectrum's dispersion.", "check_against_measurements": {"summary": "Against measurements on dense films and bulk glasses of oxides and oxynitrides, this method's mean error, and its root-mean-square error in a change, were: density 1% low and 5% (45 cases); Young's modulus 18% low and 21% (29 cases); index 1% high and 3% (34 cases); dielectric constant κ 3% low and 37% (76 cases); Tauc gap 13% low and 23% (31 cases, and 1 with no value). Over amorphous materials of all sorts, they were 1% high and 2% for 50 bond lengths, and 1% high and 13% for 53 coordination numbers. No formation energy or thermal conductivity was compared.", "properties": {"density": {"bar": "met", "least_change_taken_as_resolved": "12%"}, "Young's modulus": {"bar": "missed, with an error in a change of 21% (23% among films), against a bar of 11% and 64% for predicting no change", "least_change_taken_as_resolved": "26%"}, "refractive index": {"bar": "missed, with an error in a change of 4.1% among films, against a bar of 3.5% and 19% for predicting no change", "least_change_taken_as_resolved": "7%"}, "dielectric constant κ": {"bar": "missed, with an error in a change of 37% (45% among films), against a bar of 15% and 90% for predicting no change", "least_change_taken_as_resolved": "57%"}, "Tauc gap": {"bar": "missed, with an error in a change of 23%, against a bar of 9% and 39% for predicting no change", "least_change_taken_as_resolved": "26%"}, "mean bond length": {"bar": "missed, with an error in a change of 2.7% among films, against a bar of 2% and 22% for predicting no change", "least_change_taken_as_resolved": "4%"}, "mean coordination number": {"bar": "missed, with an error in a change of 13% (15% among films), against a bar of 10% and 69% for predicting no change", "least_change_taken_as_resolved": "17%"}}}, "density_g_per_cm3": {"mean": 3.41, "standard_error": 0.019, "cells": 6}, "youngs_modulus_gpa": {"mean": 64.894, "standard_error": 3.427, "cells": 6}, "refractive_index": {"mean": 1.619, "standard_error": 0.004, "cells": 4}, "static_dielectric_constant": {"mean": 8.348, "standard_error": 0.257, "cells": 4}, "tauc_gap_ev": {"mean": 6.072, "standard_error": 0.096, "cells": 4}, "mean_coordination": {"mean": 5.225, "standard_error": 0.039, "cells": 6}, "mean_bond_length_angstrom": {"mean": 2.166, "standard_error": 0.008, "cells": 6}, "formation_energy_ev_per_atom": {"mean": -3.166, "standard_error": 0.004, "cells": 6}, "reuss_lower_bound_on_youngs_modulus_gpa": 55.113, "neighbours": {"Mg": {"O": {"number": 4.684, "median_distance_angstrom": 1.99}}, "O": {"Mg": {"number": 0.244, "median_distance_angstrom": 1.99}, "Si": {"number": 1.373, "median_distance_angstrom": 1.631}, "Sr": {"number": 1.819, "median_distance_angstrom": 2.594}}, "Si": {"O": {"number": 4.008, "median_distance_angstrom": 1.631}}, "Sr": {"O": {"number": 6.917, "median_distance_angstrom": 2.594}}}, "spectrum": {"note": "Near and below the gap it includes the defect states that so fast a quench leaves.", "photon_energy_ev": [5.1, 5.6, 6.1, 6.6, 7.1, 7.6, 8.1, 8.6, 9.1], "epsilon_2": [0.0, 0.005, 0.035, 0.115, 0.261, 0.455, 0.799, 1.183, 1.698]}, "notes_on_the_results": {"remarks": ["HSE06's highest filled and lowest empty levels at Γ, which may be a defect's, lie 5.56, 5.25, 5.38, 5.18 eV apart in the cells. It puts the six levels on each side of the gap 1.12 eV further apart, on average, than r²SCAN does.", "Tauc's line is fitted to the cells' mean r²SCAN spectrum of independent electrons, raised by that much, where α is 30,000 to 200,000 cm⁻¹. α first reaches 10,000 cm⁻¹ at 6.35 eV and 100,000 cm⁻¹ at 7.70 eV.", "The cells' own indices are 1.609, 1.617, 1.630, 1.621, and those cells' mean density is 3.418 g/cm³."]}, "run_times": ["melt and quench on the learned potential PET-MAD-S 1.6 (with VASP's single points, to correct its pressure), 6 runs (98 to 103 atoms): 3,276 to 8,802 s each on 4 vCPUs (AMD EPYC, Intel Xeon).", "r²SCAN+rVV10 relaxation in VASP, 6 runs (98 to 103 atoms): 532 to 1,218 s each on 16 vCPUs (AMD EPYC, Intel Xeon).", "r²SCAN response to a field in VASP, 4 runs (98 to 103 atoms): 880 to 2,177 s each on 16 vCPUs (AMD EPYC, Intel Xeon).", "r²SCAN+rVV10 force constants in VASP, 4 runs (98 to 103 atoms): 566 to 735 s each on 16 vCPUs (AMD EPYC, Intel Xeon).", "r²SCAN+rVV10 elastic constants in VASP, 6 runs (98 to 103 atoms): 838 to 1,293 s each on 16 vCPUs (AMD EPYC, Intel Xeon).", "HSE06 levels in VASP, 4 runs (98 to 103 atoms): 217 to 267 s each on 16 vCPUs (AMD EPYC, Intel Xeon).", "r²SCAN optical spectrum in VASP, 4 runs (98 to 103 atoms): 422 to 1,523 s each on 16 vCPUs (AMD EPYC, Intel Xeon).", "r²SCAN response to a field in VASP (again, by damped steps, as the Born charges had missed their sum rule), 2 runs (101 to 103 atoms): 2,759 to 3,223 s each on 16 vCPUs (AMD EPYC)."]}